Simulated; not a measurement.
{"material": "Pnma Ca₂Si(011) on Cmcm BaCu₄S₃(010)", "family": "junctions of semiconductors and insulators", "design": {"substrate": "BaCu4S3", "film": "Ca2Si", "fit": 1}, "method": "One abrupt interface between two stoichiometric slabs in vacuum, at 0 K, with the film strained to the substrate. Indices are on the axes of each space group's standard setting. Each crystal was relaxed beforehand in r²SCAN+rVV10 in VASP. The learned potential PET-MAD ranked its faces and endings, and with D3 chose the arrangement, and but for magnetic metals and some other magnets set the film's thinning and inner displacements and each slab's far face, which DFT holds as they are. r²SCAN+rVV10 in our DFT code (PAW, 480 eV, dipole correction) relaxed up to 6 Å on each side of the interface, and the same atoms of each slab alone, for up to three pairs of endings. The values are those of the pair with the highest work of separation less the cost of its two cuts, which is the potential's less what the bare slabs gain in DFT. Band edges are those of the unstrained bulk crystals in HSE06, plus any spin–orbit shift from r²SCAN in VASP, lined up by the atoms' potentials in each slab's middle, and followed to the interface along any field there.", "check_against_measurements": {"summary": "The valence offsets were compared with published measurements on 103 pairs, whatever face was measured, and the conduction offsets on 40, many of them derived from measured gaps. They were 0.91 and 0.93 eV off (root mean square). Half of the valence offsets were within 0.38 eV, but 19 missed by over 1 eV, and the worst by 3.9 eV. Sorted afterwards, those with a face that is said to be made neutral by a partly filled plane, or with a warning of a field, did no better than predicting no change, and those with a gap of over 6 eV were about 1.2 eV off. The work and the dipole are unchecked. About a fifth of the library was added after this comparison: most of its magnets, ordered alloys and semimetals, every crystal of over 24 atoms, and those with Pr, Nd or a noble gas.", "properties": {"valence offset": {"bar": "missed, with a mean error in a change of 0.92 eV, against a bar of 0.35 and 1.76 for predicting no change", "least_change_taken_as_resolved": "0.95 eV"}, "conduction offset": {"bar": "missed, with a mean error in a change of 0.70 eV, against a bar of 0.35 and 1.42 for predicting no change", "least_change_taken_as_resolved": "0.95 eV"}}}, "known_limit": "Our DFT code often warns that a k-mesh, which is shifted off Γ, lacks the crystal's symmetry. For 107 bulk crystals with that warning, the HSE06 gaps were within 0.1 eV of VASP's. Its effect on the slabs is untested.", "warnings": ["Nothing tests how far the two crystals would react in time, or whether this interface could be grown. Other faces, endings or oxygen contents can give very different values."], "caution": "Some of these results are doubtful; see the notes after them.", "substrate": {"formula": "BaCu4S3", "space_group": "Cmcm", "lattice_lengths_A": [3.927, 14.27, 10.082], "face": "(010)", "cells_in_the_ending": 1, "outer_planes_before_relaxing": "Ba, S₂ at 1.5 Å, Cu₂ at 2.3 Å, S at 2.8 Å (the cut goes through a plane of Ba₂, and leaves it partly filled, with Ba)", "on_the_relaxed_bare_face": "each element's outermost atom lies at a depth of 0.0 Å for Ba, 0.5 Å for S and 1.2 Å for Cu", "hse06_gap_eV": 0.87, "r2scan_rvv10_gap_without_spin_orbit_coupling_eV": 0.17, "spin_orbit_coupling_included": true, "bare_ionisation_energy_eV": 3.29, "bare_electron_affinity_eV": 2.42}, "film": {"formula": "Ca2Si", "space_group": "Pnma", "lattice_lengths_A": [7.59, 4.809, 8.998], "face": "(011)", "cells_in_the_ending": 1, "outer_planes_before_relaxing": "Ca₂, Ca₂Si₂ at 1.1 Å, Ca₂Si₂ at 2.5 Å", "on_the_relaxed_bare_face": "each element's outermost atom lies at a depth of 0.0 Å for Ca and 0.9 Å for Si", "note": "The lattice lengths are the unstrained crystal's, and the bare levels the strained film's.", "hse06_gap_eV": 0.68, "r2scan_rvv10_gap_without_spin_orbit_coupling_eV": 0.5, "spin_orbit_coupling_included": false, "bare_ionisation_energy_eV": 2.6, "bare_electron_affinity_eV": 1.93}, "fit": "1 cell of Ca₂Si(011) on 2 of BaCu₄S₃(010), with [100] along [100], in 79.2 Å² and 200 atoms; the film is strained by +3.5% and −1.2% in the plane and −0.3% along its normal", "values": {"valence_offset_eV": 0.67, "conduction_offset_eV": 0.48, "work_of_separation_J_per_m2": 1.1, "shortest_distance_across_A": 2.65, "interface_dipole_eV": -0.01, "alignment": "staggered (type II), with the lower conduction edge in BaCu₄S₃ and the higher valence edge in Ca₂Si"}, "standard_errors": {}, "definitions": {"valence_offset_eV": "The film's valence edge less the substrate's.", "conduction_offset_eV": "The film's conduction edge less the substrate's.", "work_of_separation_J_per_m2": "The energy to part the interface into two relaxed slabs, with the film still strained.", "shortest_distance_across_A": "The shortest distance between an atom of the substrate and one of the film.", "interface_dipole_eV": "How far joining raises the film's levels against the substrate's, from where a common vacuum level puts them."}, "search": ["the learned potential PET-MAD, with D3's dispersion, relaxed 32 placings, and has a work of separation of 1.15 J/m² for this one", "BaCu₄S₃ ends, before relaxing and in one cell of its face, in Ba, S₂ at 1.5 Å, Cu₂ at 2.3 Å, S at 2.8 Å (the cut goes through a plane of Ba₂, and leaves it partly filled, with Ba)", "Ca₂Si ends, before relaxing and in one cell of its face, in Ca₂, Ca₂Si₂ at 1.1 Å, Ca₂Si₂ at 2.5 Å"], "other_endings": [], "bonding": "shortest distance across 2.65 Å (Ca–S, the film's atom first); contacts within 1.17 times their covalent radii and 0.7 Å of both atoms' shortest: Ca–S 10.1 per nm² at 2.65–3.09 Å, Ca–Cu 6.3 per nm² at 3.24–3.43 Å, Si–Ba 1.3 per nm² at 3.51 Å, Ca–Ba 1.3 per nm² at 3.95 Å", "structure": {"cell_A": [[7.854, 0.0, 0.0], [0.0, 10.082, 0.0], [0.0, 0.0, 67.2]], "symbols": "Ba S S Cu Cu S Cu Cu Cu Cu S Cu Cu S S Ba Ba S S Cu Cu S Cu Cu Cu Cu S Cu Cu S S Ba Ba S S Cu Cu S Cu Cu Cu Cu S Cu Cu S S Ba Ba S S Cu Cu S Cu Cu Cu Cu S Cu Cu S S Ba Ba S S Cu Cu S Cu Cu Cu Cu S Cu Cu S S Ba Ba S S Cu Cu S Cu Cu Cu Cu S Cu Cu S S Ba Ba S S Cu Cu S Cu Cu Cu Cu S Cu Cu S S Ba Ba S S Cu Cu S Cu Cu Cu Cu S Cu Cu S S Ba Ca Ca Ca Ca Si Si Si Si Ca Ca Ca Ca Ca Ca Ca Ca Si Si Si Si Ca Ca Ca Ca Ca Ca Ca Ca Si Si Si Si Ca Ca Ca Ca Ca Ca Ca Ca Si Si Si Si Ca Ca Ca Ca Ca Ca Ca Ca Si Si Si Si Ca Ca Ca Ca Ca Ca Ca Ca Si Si Si Si Ca Ca Ca Ca", "substrate_atoms": 128, "positions_from_the_learned_potential_A": [[1.96, 7.56, 7.12], [7.85, 9.79, 7.61], [7.85, 5.33, 7.61], [1.96, 0.53, 8.37], [1.96, 4.51, 8.36], [1.96, 2.52, 9.39], [3.93, 6.29, 9.69], [3.93, 8.84, 9.69], [7.85, 3.77, 9.88], [7.85, 1.28, 9.88], [1.96, 7.56, 10.46], [1.96, 9.84, 11.11], [1.96, 5.28, 11.11], [0.0, 0.51, 11.99], [0.0, 4.53, 11.99], [0.0, 7.56, 13.36], [1.96, 2.52, 13.46], [1.96, 9.57, 14.83], [1.96, 5.55, 14.83], [0.0, 0.22, 15.65], [0.0, 4.82, 15.65], [0.0, 2.52, 16.15], [1.96, 6.32, 16.95], [1.96, 8.8, 16.95], [1.96, 3.76, 17.0], [1.96, 1.28, 17.0], [0.0, 7.56, 17.8], [3.93, 9.86, 18.3], [3.93, 5.26, 18.3], [1.96, 0.51, 19.12], [1.96, 4.53, 19.12], [1.96, 7.56, 20.5], [3.93, 2.52, 20.59], [0.0, 9.57, 21.97], [0.0, 5.55, 21.97], [1.96, 0.22, 22.78], [1.96, 4.82, 22.78], [1.96, 2.52, 23.29], [3.93, 6.32, 24.09], [3.93, 8.8, 24.09], [0.0, 3.76, 24.14], [0.0, 1.28, 24.14], [1.96, 7.56, 24.94], [1.96, 9.86, 25.44], [1.96, 5.26, 25.44], [3.93, 0.51, 26.26], [3.93, 4.53, 26.26], [0.0, 7.56, 27.63], [1.96, 2.52, 27.73], [1.96, 9.57, 29.1], [1.96, 5.55, 29.1], [0.05, 0.26, 29.96], [7.84, 4.64, 29.77], [0.01, 2.49, 30.51], [1.48, 6.17, 31.19], [2.03, 8.79, 31.18], [2.18, 3.83, 31.01], [2.1, 1.32, 31.53], [3.72, 7.71, 32.29], [3.87, 9.92, 32.81], [3.28, 5.37, 32.75], [1.94, 0.75, 33.76], [2.3, 5.21, 34.9], [4.27, 2.67, 34.61], [5.89, 7.56, 7.12], [3.92, 9.79, 7.61], [3.92, 5.33, 7.61], [5.89, 0.53, 8.37], [5.89, 4.51, 8.36], [5.89, 2.52, 9.39], [7.85, 6.29, 9.69], [0.01, 8.84, 9.69], [3.92, 3.77, 9.88], [3.92, 1.28, 9.88], [5.89, 7.56, 10.46], [5.89, 9.84, 11.11], [5.89, 5.28, 11.11], [3.93, 0.51, 11.99], [3.93, 4.53, 11.99], [3.93, 7.56, 13.36], [5.89, 2.52, 13.46], [5.89, 9.57, 14.83], [5.89, 5.55, 14.83], [3.93, 0.22, 15.65], [3.93, 4.82, 15.65], [3.93, 2.52, 16.15], [5.89, 6.32, 16.95], [5.89, 8.8, 16.95], [5.89, 3.76, 17.0], [5.89, 1.28, 17.0], [3.93, 7.56, 17.8], [7.85, 9.86, 18.3], [7.85, 5.26, 18.3], [5.89, 0.51, 19.12], [5.89, 4.53, 19.12], [5.89, 7.56, 20.5], [7.85, 2.52, 20.59], [3.93, 9.57, 21.97], [3.93, 5.55, 21.97], [5.89, 0.22, 22.78], [5.89, 4.82, 22.78], [5.89, 2.52, 23.29], [7.85, 6.32, 24.09], [7.85, 8.8, 24.09], [3.93, 3.76, 24.14], [3.93, 1.28, 24.14], [5.89, 7.56, 24.94], [5.89, 9.86, 25.44], [5.89, 5.26, 25.44], [7.85, 0.51, 26.26], [7.85, 4.53, 26.26], [3.93, 7.56, 27.63], [5.89, 2.52, 27.73], [5.89, 9.57, 29.1], [5.89, 5.55, 29.1], [3.87, 0.27, 29.95], [3.97, 5.38, 30.29], [3.9, 2.47, 30.42], [6.41, 6.2, 31.21], [5.21, 8.44, 30.87], [5.8, 3.55, 31.09], [5.88, 0.94, 31.32], [0.07, 7.67, 32.14], [0.18, 9.92, 32.61], [1.16, 6.51, 33.61], [6.02, 0.46, 33.51], [5.52, 4.89, 32.95], [0.16, 3.35, 33.48], [3.36, 4.55, 60.08], [0.6, 9.59, 60.08], [5.24, 1.67, 59.44], [6.58, 6.71, 59.44], [1.74, 6.89, 59.17], [2.23, 1.85, 59.17], [5.72, 4.24, 58.08], [6.09, 9.28, 58.08], [3.12, 9.3, 58.06], [0.85, 4.26, 58.06], [3.92, 6.21, 56.8], [0.05, 1.17, 56.8], [3.72, 2.45, 56.33], [0.25, 7.49, 56.33], [5.13, 9.43, 55.22], [6.69, 4.39, 55.22], [1.93, 4.63, 55.1], [2.04, 9.67, 55.11], [5.97, 1.87, 53.86], [5.86, 6.91, 53.85], [2.76, 7.15, 53.74], [1.21, 2.11, 53.74], [4.11, 4.08, 52.68], [7.71, 9.12, 52.68], [3.78, 0.18, 52.05], [0.19, 5.22, 52.05], [5.13, 7.19, 50.99], [6.69, 2.15, 50.99], [1.93, 2.39, 50.87], [2.04, 7.43, 50.88], [5.97, 9.71, 49.63], [5.86, 4.67, 49.62], [2.76, 4.91, 49.51], [1.21, 9.95, 49.51], [4.11, 1.84, 48.45], [7.71, 6.88, 48.45], [3.78, 8.02, 47.82], [0.19, 2.98, 47.82], [5.13, 4.95, 46.76], [6.69, 9.99, 46.76], [1.93, 0.15, 46.64], [2.04, 5.19, 46.65], [5.97, 7.47, 45.4], [5.86, 2.43, 45.39], [2.76, 2.67, 45.28], [1.21, 7.71, 45.28], [4.11, 9.68, 44.22], [7.71, 4.64, 44.22], [3.78, 5.78, 43.59], [0.19, 0.74, 43.59], [5.13, 2.71, 42.53], [6.69, 7.75, 42.53], [1.93, 7.99, 42.41], [2.04, 2.95, 42.42], [5.97, 5.23, 41.17], [5.86, 0.19, 41.16], [2.76, 0.41, 41.01], [1.13, 5.44, 41.15], [4.14, 7.44, 39.92], [7.72, 2.36, 39.89], [3.94, 3.63, 39.46], [0.23, 8.52, 39.23], [4.99, 0.44, 38.13], [6.77, 5.51, 37.93], [2.01, 5.74, 38.55], [2.03, 0.59, 38.13], [6.44, 2.77, 37.05], [5.91, 8.06, 36.92], [2.89, 7.57, 36.46], [1.49, 3.39, 36.97], [5.87, 7.54, 34.02], [7.71, 0.24, 35.89]], "relaxed_positions_A": [[1.96, 7.56, 7.12], [7.85, 9.79, 7.61], [7.85, 5.33, 7.61], [1.96, 0.53, 8.37], [1.96, 4.51, 8.36], [1.96, 2.52, 9.39], [3.93, 6.29, 9.69], [3.93, 8.84, 9.69], [7.85, 3.77, 9.88], [7.85, 1.28, 9.88], [1.96, 7.56, 10.46], [1.96, 9.84, 11.11], [1.96, 5.28, 11.11], [0.0, 0.51, 11.99], [0.0, 4.53, 11.99], [0.0, 7.56, 13.36], [1.96, 2.52, 13.46], [1.96, 9.57, 14.83], [1.96, 5.55, 14.83], [0.0, 0.22, 15.65], [0.0, 4.82, 15.65], [0.0, 2.52, 16.15], [1.96, 6.32, 16.95], [1.96, 8.8, 16.95], [1.96, 3.76, 17.0], [1.96, 1.28, 17.0], [0.0, 7.56, 17.8], [3.93, 9.86, 18.3], [3.93, 5.26, 18.3], [1.96, 0.51, 19.12], [1.96, 4.53, 19.12], [1.96, 7.56, 20.5], [3.93, 2.52, 20.59], [0.0, 9.57, 21.97], [0.0, 5.55, 21.97], [1.96, 0.22, 22.78], [1.96, 4.82, 22.78], [1.96, 2.52, 23.29], [3.93, 6.32, 24.09], [3.93, 8.8, 24.09], [0.0, 3.76, 24.14], [0.0, 1.28, 24.14], [1.96, 7.56, 24.94], [1.96, 9.86, 25.44], [1.96, 5.26, 25.44], [3.93, 0.51, 26.26], [3.93, 4.53, 26.26], [0.0, 7.56, 27.63], [1.96, 2.52, 27.73], [1.96, 9.57, 29.1], [1.96, 5.55, 29.1], [0.0, 0.21, 29.96], [7.85, 4.64, 29.81], [0.1, 2.46, 30.47], [1.48, 6.11, 31.27], [1.97, 8.75, 31.18], [2.45, 3.94, 31.0], [2.02, 1.35, 31.36], [3.73, 7.74, 32.23], [3.95, 10.02, 32.65], [3.31, 5.34, 32.84], [2.05, 0.78, 33.67], [2.43, 5.4, 34.96], [4.35, 2.61, 34.87], [5.89, 7.56, 7.12], [3.92, 9.79, 7.61], [3.92, 5.33, 7.61], [5.89, 0.53, 8.37], [5.89, 4.51, 8.36], [5.89, 2.52, 9.39], [7.85, 6.29, 9.69], [0.01, 8.84, 9.69], [3.92, 3.77, 9.88], [3.92, 1.28, 9.88], [5.89, 7.56, 10.46], [5.89, 9.84, 11.11], [5.89, 5.28, 11.11], [3.93, 0.51, 11.99], [3.93, 4.53, 11.99], [3.93, 7.56, 13.36], [5.89, 2.52, 13.46], [5.89, 9.57, 14.83], [5.89, 5.55, 14.83], [3.93, 0.22, 15.65], [3.93, 4.82, 15.65], [3.93, 2.52, 16.15], [5.89, 6.32, 16.95], [5.89, 8.8, 16.95], [5.89, 3.76, 17.0], [5.89, 1.28, 17.0], [3.93, 7.56, 17.8], [7.85, 9.86, 18.3], [7.85, 5.26, 18.3], [5.89, 0.51, 19.12], [5.89, 4.53, 19.12], [5.89, 7.56, 20.5], [7.85, 2.52, 20.59], [3.93, 9.57, 21.97], [3.93, 5.55, 21.97], [5.89, 0.22, 22.78], [5.89, 4.82, 22.78], [5.89, 2.52, 23.29], [7.85, 6.32, 24.09], [7.85, 8.8, 24.09], [3.93, 3.76, 24.14], [3.93, 1.28, 24.14], [5.89, 7.56, 24.94], [5.89, 9.86, 25.44], [5.89, 5.26, 25.44], [7.85, 0.51, 26.26], [7.85, 4.53, 26.26], [3.93, 7.56, 27.63], [5.89, 2.52, 27.73], [5.89, 9.57, 29.1], [5.89, 5.55, 29.1], [3.9, 0.17, 30.0], [3.96, 5.92, 30.46], [3.99, 2.39, 30.3], [6.36, 6.05, 31.3], [5.26, 8.34, 30.8], [4.94, 3.89, 31.61], [5.92, 1.46, 31.33], [0.04, 7.67, 32.15], [0.23, 9.93, 32.6], [1.18, 6.62, 33.67], [6.07, 0.56, 33.43], [5.68, 5.01, 33.35], [0.33, 3.41, 33.4], [3.03, 4.86, 60.28], [0.28, 9.91, 60.27], [4.91, 1.98, 59.64], [6.25, 7.02, 59.64], [1.42, 7.2, 59.37], [1.9, 2.16, 59.37], [5.4, 4.55, 58.28], [5.77, 9.59, 58.28], [2.79, 9.62, 58.26], [0.52, 4.57, 58.26], [3.6, 6.52, 57.0], [-0.28, 1.48, 57.0], [3.4, 2.76, 56.53], [-0.08, 7.8, 56.53], [4.81, 9.74, 55.42], [6.36, 4.7, 55.42], [1.6, 4.94, 55.3], [1.71, 9.98, 55.3], [5.64, 2.18, 54.06], [5.53, 7.22, 54.05], [2.43, 7.46, 53.94], [0.88, 2.42, 53.94], [3.78, 4.39, 52.88], [7.39, 9.43, 52.88], [3.46, 0.49, 52.25], [-0.14, 5.53, 52.25], [4.81, 7.5, 51.19], [6.36, 2.46, 51.19], [1.6, 2.7, 51.07], [1.71, 7.74, 51.07], [5.64, 10.02, 49.82], [5.53, 4.98, 49.82], [2.43, 5.22, 49.71], [0.88, 10.26, 49.71], [3.78, 2.15, 48.65], [7.39, 7.19, 48.65], [3.46, 8.33, 48.02], [-0.14, 3.29, 48.02], [4.81, 5.26, 46.96], [6.36, 10.3, 46.96], [1.6, 0.46, 46.84], [1.71, 5.5, 46.84], [5.64, 7.78, 45.59], [5.53, 2.74, 45.59], [2.43, 2.98, 45.48], [0.88, 8.02, 45.48], [3.78, 9.99, 44.42], [7.39, 4.95, 44.42], [3.46, 6.09, 43.79], [-0.14, 1.05, 43.79], [4.81, 3.02, 42.73], [6.36, 8.06, 42.73], [1.6, 8.3, 42.61], [1.71, 3.26, 42.61], [5.64, 5.54, 41.36], [5.53, 0.5, 41.36], [2.4, 0.72, 41.21], [0.77, 5.83, 41.39], [3.89, 7.71, 40.2], [7.39, 2.77, 40.27], [3.35, 4.02, 39.94], [-0.06, 8.86, 39.34], [4.77, 0.74, 38.33], [6.5, 5.71, 38.17], [1.68, 6.27, 38.79], [1.47, 1.36, 38.21], [6.91, 2.64, 37.27], [5.7, 8.34, 37.04], [2.86, 7.64, 36.56], [1.5, 4.07, 37.05], [5.8, 7.7, 34.09], [7.73, 0.26, 35.8]], "largest_force_eV_per_A": 0.054}, "notes_on_the_results": {"warnings": ["BaCu₄S₃'s bare levels, and so the dipole, are those of its partly filled plane, and may be far from a real surface's. So may the line-up, where the crystals hardly bond.", "The joined cell has rearranged, moving an atom of Cu in BaCu₄S₃ by 2.1 Å and an atom of Ca in Ca₂Si by 3.5 Å, and another search could end elsewhere.", "The calculated cell of BaCu₄S₃ differs in shape from its measured one by over 5%, so the fit and the strains may not be the real crystal's."]}, "run_times": ["structure search with the learned potential PET-MAD and D3 (200 atoms): 389 s on 16 vCPUs (AMD EPYC).", "r²SCAN+rVV10 potentials and edges of a bulk crystal in our DFT code, 2 runs (12 to 16 atoms): 7 s each on 16 vCPUs (AMD EPYC).", "HSE06 band edges of a bulk crystal in our DFT code, 2 runs (12 to 16 atoms): 11 to 19 s each on 16 vCPUs (AMD EPYC, Intel Xeon).", "r²SCAN+rVV10 relaxation of a slab in our DFT code, 3 runs (72 to 200 atoms): 52 to 3,829 s each on 16 vCPUs (AMD EPYC).", "r²SCAN+rVV10 single point of a slab in our DFT code, 3 runs (72 to 200 atoms): 54 to 691 s each on 16 vCPUs (AMD EPYC)."]}